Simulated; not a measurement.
{"formula": "La2ZnGe3", "space_group": "Pmm2", "property": "Bader charges", "method": {"name": "r²SCAN, with Bader's analysis of the density", "program": "our DFT code", "known_error": "In our tests on over 100 crystals, our DFT code's and VASP's mean charges of an element differed by 0.01 e in the median, and by about 0.3 e at most, in perchlorates, where our DFT code's match a calculation with all the electrons."}, "notes": ["Sites are numbered by element in the order of the structure's list, and are given only where an element's atoms differ by 0.05 e or more.", "A Bader charge is not an oxidation state: in a salt it's usually smaller, and in an alloy it also counts how the atoms share the space.", "Our own script averages the atoms' charges, and gives any maximum of the density on a bond between two like atoms of a non-metal or metalloid to those atoms.", "Electrons between the atoms, as in an electride, count as an atom's unless the density has a maximum there."], "values": {"mean_charges_e": {"La": 1.43, "Zn": -0.32, "Ge": -0.84}, "charges_of_unlike_sites_e": {"Ge1": -0.84, "Ge2": -0.76, "Ge3": -0.93}, "mean_basin_volumes_Å3": {"La": 23.8, "Zn": 19.5, "Ge": 24.2}}, "structure": {"cell": {"a": 4.416, "b": 4.339, "c": 7.288}, "sites": [["La", "1a", 0, 0, 0], ["La", "1b", 0, 0.5, 0.4876], ["Zn", "1c", 0.5, 0, 0.6656], ["Ge", "1c", 0.5, 0, 0.3313], ["Ge", "1d", 0.5, 0.5, 0.1597], ["Ge", "1d", 0.5, 0.5, 0.8188]], "relaxed_in": "r²SCAN", "starting_structure": "a calculated one from the Alexandria database"}, "ground_state": {"method": "r²SCAN", "program": "our DFT code", "energy_above_hull_meV_per_atom": 22, "magnetic_order": "none"}, "run_times": {"this_property": ["Our DFT code, r²SCAN single point with Bader charges (6 atoms, 640 k-points): 44 s on 4 vCPUs (AMD EPYC)."]}}